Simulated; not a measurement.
{"formula": "Li2PbGeS4", "space_group": "I-42m", "property": "relaxed structure and ground state", "method": {"name": "B3LYP", "program": "dft", "in_general": "The crystal is relaxed with density functional theory in a plane-wave PAW code, using B3LYP, a hybrid functional that was fitted to molecules, with a fifth of exact exchange, with spin. DFT starts from a learned potential's guess (PET-MAD or PET-OMat) where that lies near the starting structure, and from the starting structure too where the guess goes far. A few collinear magnetic orders are tried wherever a moment survives, and the relaxation keeps the starting symmetry unless such an order lowers it. All this is at 0 K, for perfectly ordered crystals, without zero-point energy, spin–orbit coupling, a Hubbard U or long-range dispersion forces. Here r²SCAN relaxes each crystal first and searches its magnetic orders. B3LYP then relaxes it again on a coarser k-mesh, and its energy is corrected to the usual mesh by the change that r²SCAN shows between the two. In HSE06, where we tested it, that leaves an error of about 2 meV per atom in an insulator, and up to 20 in a metal. Where both functionals give a crystal no moments and a gap of over 0.15 eV, and r²SCAN shows that the coarser mesh displaces its structure, that is corrected in the same way.", "caveats": ["Spin–orbit coupling, which is left out, may narrow this gap. In our tests on 186 insulators with lead, pooled over methods from PBE and r²SCAN to hybrids and G₀W₀, it took 0.3 eV off the gap in the median, and up to 1.4."]}, "values": {"volume_Å3_per_atom": 22.08, "density_g_per_cm3": 3.97, "formation_energy_eV_per_atom": -0.961, "band_gap_eV": 3.31, "least_direct_gap_eV": 3.37, "magnetic_order": "none"}, "structure": {"cell": {"a": 6.509, "c": 8.337}, "sites": [["Li", "4d", 0, 0.5, 0.25], ["Pb", "2a", 0, 0, 0], ["Ge", "2b", 0, 0, 0.5], ["S", "8i", 0.1979, 0.1979, 0.3444]], "relaxed_in": "B3LYP", "starting_structure": "a measured one from the Crystallography Open Database", "before_relaxation": {"space_group": "I-42m", "cell": {"a": 6.522, "c": 7.76}, "sites": [["Li", "4d", 0, 0.5, 0.25], ["Pb", "2a", 0, 0, 0], ["Ge", "2b", 0, 0, 0.5], ["S", "8i", 0.197, 0.197, 0.3376]]}}, "measured": ["Measured at an unlisted temperature: a = 6.522 Å and c = 7.760 Å (Aitken et al., Chemistry of Materials, 2001; COD 4002652). The relaxed volume is 7.0% larger. In the measured cell, the relaxed fractional coordinates put every atom within 0.06 Å of its measured place."], "notes_on_the_results": {"notes": ["Relaxed Li₂PbGeS₄: space group I-42m, 8 atoms in the primitive cell, 22.08 Å³ per atom, 3.97 g/cm³", "Neighbours: Li has 4 S at 2.48 Å [LiS₄, with angles of 96 and 143°]. Pb has 8 S (4 at 3.07 and 4 at 3.40 Å). Ge has 4 S at 2.24 Å [GeS₄ tetrahedron]. S has 1 Ge at 2.24 Å, 2 Li at 2.48 Å and 2 Pb at 3.07 and 3.40 Å. The shortest Li–Pb distance is 3.86 Å and Li–Ge 3.86 Å.", "Formation energy: −0.961 eV per atom, from bcc Li (space group Im-3m), fcc Pb (space group Fm-3m), Ge (space group Fd-3m) and orthorhombic S₈ (space group Fddd).", "Magnetism: no moments.", "r²SCAN had relaxed the crystal to 20.93 Å³ per atom.", "Band gap (B3LYP): 3.31 eV, indirect, from the zone-boundary point k = (0.5, 0, 0.5) to a point near k = (0.73, 0, 0.09). The least direct gap is 3.37 eV, at a point near k = (0.67, 0, 0.17). Spin–orbit coupling, which is left out, may narrow this gap. In our tests on 186 insulators with lead, pooled over methods from PBE and r²SCAN to hybrids and G₀W₀, it took 0.3 eV off the gap in the median, and up to 1.4. On this structure r²SCAN's gap is 2.50 eV, from the zone-boundary point k = (0.5, 0, 0.5) to a point near k = (0.29, 0.29, 0.57), and its least direct gap is 2.59 eV. Here k is in the reciprocal axes of the conventional cell."]}, "run_times": {"this_calculation": ["The learned potential PET-MAD, first guess at the structure, which DFT may not use (8 atoms): 10 s on 4 vCPUs (Intel Xeon).", "r²SCAN single point, 3 runs (8 atoms): from 4 s (3×3×3 k-mesh) to 11 s (75 k-points, spin-polarised) on 4 vCPUs, summing to 24 s.", "r²SCAN relaxation, 2 runs (8 atoms): 17 s (6×6×6 k-mesh, 3 steps) and 19 s (75 k-points, 7 steps) on 4 vCPUs (AMD EPYC).", "B3LYP relaxation (8 atoms, 3×3×3 k-mesh, 8 steps): 61 s on 16 vCPUs (AMD EPYC).", "r²SCAN single point with band energies, 3 runs (8 atoms, 75 k-points): from 6 s (bands at 38 k-points) to 15 s (bands at 61 k-points) on 4 vCPUs, summing to 27 s.", "B3LYP single point with band energies (8 atoms, 75 k-points, bands at 7 k-points): 31 s on 16 vCPUs (AMD EPYC).", "Together these used 31 vCPU-minutes."]}}